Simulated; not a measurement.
{"formula": "PtRh2S4", "space_group": "Fd-3m", "property": "optical response and colour of a metal", "method": {"name": "r²SCAN", "program": "dft", "known_error": "In our tests on 21 metals, its reflectance near 633 nm missed the measured one by 4 percentage points in the median, but by 19 to 28 in copper, TiN and AuAl₂, and in an earlier test by 38 in VN."}, "notes": ["The spectrum is that of independent particles, without local fields or spin–orbit coupling. The free electrons' damping isn't calculated, but taken as 0.1 eV. The transitions between bands are smeared by 0.1 eV, and their lifetimes, which would smooth peaks and dips, are left out.", "A reflectance is a flat surface's at normal incidence, and the colour is that of its mirror reflection in daylight. They and ε are means over polarisations. The film is free-standing and has that mean ε, and the sunlight is AM1.5G. The sphere is far smaller than the wavelength, and a value for a range is a mean over photon energy.", "The lowest plasmon is taken as the first energy at which ε₁ rises through zero with an ε₂ under 2, or under 5 if that zero is sharp. The strongest peak of energy loss can lie far higher."], "structure": {"origin_choice": 2, "cell": {"a": 9.865}, "sites": [["Pt", "8a", 0.125, 0.125, 0.125], ["Rh", "16d", 0.5, 0.5, 0.5], ["S", "32e", 0.2602, 0.2602, 0.2602]], "relaxed_in": "r²SCAN", "starting_structure": "a guess, made by putting other elements into another crystal's structure, and relaxing or resizing it with learned potentials"}, "values": {"unscreened_plasma_energy_of_free_electrons_eV": 3.13, "lowest_plasmon_eV": 5.74, "interband_onset_eV": null, "reflectance_percent": {"450 nm": 48, "550 nm": 46, "633 nm": 48, "650 nm": 48}, "permittivity_at_633_nm": {"ε1": 8.9, "ε2": 19}, "interband_ε2": {"0.5 eV": 39, "0.75 eV": 14, "1 eV": 5.2, "1.25 eV": 5.8, "1.5 eV": 9.5, "2 eV": 19, "3 eV": 14, "5 eV": 7.9}, "colour_CIELAB": {"L*": 74, "a*": 2, "b*": -1, "C*": 2}, "sunlight_absorbed_by_an_opaque_piece_percent": 53, "daylight_through_a_10_nm_film_percent": 26, "absorption_of_a_small_sphere_in_water_um2_per_um3": {"400 to 700 nm": 13, "700 to 1350 nm": 6.1}, "mean_interband_ε2_from_800_to_2500_nm": 12}, "ground_state": {"method": "r²SCAN", "program": "dft", "energy_above_hull_meV_per_atom": 86, "magnetic_order": "none"}, "notes_on_the_results": {"notes": ["The mean ε₁ first rises through zero at 1.03 eV, but with an ε₂ of 5.8 that is too damped to count as a plasmon. The lowest zero that is sharp, or has little loss, is the plasmon at 5.74 eV.", "Up to 8 eV, the mean ε₂ of the transitions between bands has local peaks of 19 at 1.9 eV, 11 at 4.0 eV and 6.0 at 6.5 eV. It is already over 1 at 0.3 eV, the lowest energy that is looked at, so no onset is given. A clear window, in which it stays under 1 just above the plasmon, is looked for only where the plasmon lies under 5 eV.", "Between 0.5 and 5 eV, a small sphere of it in water absorbs with its most prominent peak at 3.40 eV, where its cross-section for each volume is 41 μm² per μm³ and ε is −0.83 + 8.0i. By 5 eV that cross-section has risen further, to 62. The sphere's plasmon needs ε₁ near −3.5 and a small ε₂."]}, "run_times": {"this_property": ["r²SCAN single point with independent-particle optics (14 atoms, 7×7×7 k-mesh, 178 bands, k·p interpolation between the k-points): 80 s on 4 vCPUs (AMD EPYC)."]}}